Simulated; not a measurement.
{"formula": "C6H5Ag2BrO5S", "space_group": "P2_1/c", "property": "band gap", "method": {"name": "HSE06, without phonons or spin–orbit coupling, but for the values that name the coupling", "program": "dft", "known_error": "In our tests on 80 compounds of Cu or Ag, HSE06 missed the measured gap by 0.35 eV on average, and was usually too narrow."}, "notes": ["Coordinates of k are in the reciprocal axes of the conventional cell."], "values": {"band_gap_eV": 3.54, "gap_type": "direct", "valence_top_at": "zone-boundary point k = (0.5, 0, 0)", "conduction_bottom_at": "zone-boundary point k = (0.5, 0, 0)", "least_direct_gap_eV": 3.54, "band_gap_with_spin_orbit_eV": 3.54}, "structure": {"cell": {"a": 9.559, "b": 10.936, "c": 9.271, "beta": 102.21}, "sites": [["Ag", "4e", 0.0666, 0.1373, 0.4508], ["Ag", "4e", 0.2558, 0.6135, 0.891], ["H", "4e", 0.0052, 0.6958, 0.3659], ["H", "4e", 0.1336, 0.6623, 0.6243], ["H", "4e", 0.3721, 0.0339, 0.0322], ["H", "4e", 0.4596, 0.7213, 0.3721], ["H", "4e", 0.459, 0.1512, 0.6204], ["C", "4e", 0.0207, 0.6393, 0.5917], ["C", "4e", 0.0447, 0.0811, 0.8035], ["C", "4e", 0.0522, 0.1606, 0.0534], ["C", "4e", 0.1883, 0.0433, 0.8541], ["C", "4e", 0.1946, 0.123, 0.0961], ["C", "4e", 0.2623, 0.0642, 0.9983], ["O", "4e", 0.0266, 0.5627, 0.8327], ["O", "4e", 0.1952, 0.6344, 0.1672], ["O", "4e", 0.2971, 0.061, 0.6203], ["O", "4e", 0.4194, 0.5667, 0.3236], ["O", "4e", 0.4675, 0.6967, 0.916], ["S", "4e", 0.2819, 0.5299, 0.234], ["Br", "4e", 0.297, 0.1512, 0.2929]], "relaxed_in": "r²SCAN+rVV10", "starting_structure": "a measured one from the Crystallography Open Database"}, "ground_state": {"method": "r²SCAN+rVV10", "program": "dft", "energy_above_hull_meV_per_atom": 287, "band_gap_eV": 2.76, "magnetic_order": "none"}, "notes_on_the_results": {"notes": ["The valence bands are as high at Γ, to within 0.01 eV.", "Spin–orbit coupling doesn't change the gap in r²SCAN on this structure, and so is taken not to change HSE06's.", "The remaining notes are on the crystal's structure and ground state.", "Its volume ends 7% smaller than in the measured structure from which it began. The calculation leaves out thermal and zero-point expansion."]}, "run_times": {"this_property": ["HSE06 single point with band energies (80 atoms, 6 k-points, bands at 6 k-points): 97 s on 32 vCPUs (Intel Xeon).", "r²SCAN single point, 2 runs (80 atoms): 9 s (12 k-points) and 26 s (40 k-points) on 16 vCPUs (AMD EPYC).", "r²SCAN single point with band energies, 2 runs (80 atoms, 12 k-points): 23 s (bands at 12 k-points) and 30 s (bands at 55 k-points) on 16 vCPUs.", "r²SCAN+SOC single point with band energies (80 atoms, 12 k-points, with a search for the band edges over many further k-points): 55 s on 16 vCPUs (AMD EPYC).", "Together these used 90 vCPU-minutes.", "Of these, the runs added for a study of the band edges with spin–orbit coupling (methods run: r²SCAN, r²SCAN+SOC) used 38 vCPU-minutes.", "A calculation may also rest on runs that weren't added for it."]}}